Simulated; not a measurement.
{"formula": "PuCo2Si2", "space_group": "I4/mmm", "property": "surface energy and work function", "of": {"face": "(1 0 1)", "termination": "half a plane of Pu, with Co at 0.90 Å beneath it as cut"}, "method": {"name": "r²SCAN on a slab", "program": "dft", "known_error": "In our r²SCAN tests on four faces of Fe and Ni, work functions were 0.25 to 1.0 eV too low, and Fe's mean surface energy matched measurement; other magnets' are untested."}, "notes": ["The slab was started in the crystal's magnetic order, and no other was tried at the face.", "Its f electrons can settle in other orbitals than the crystal's, which isn't checked directly. In our tests that moved a metal's surface energy by about 0.1 J/m², and made an oxide's far too high.", "The surface stress is rough: in our test on one face of a metal, it went from 0.8 to 1.9 N/m with the mesh and the thickness.", "The moments are sizes, for each element's outermost atoms, however deep those lie. Each is within a sphere whose radius is about 0.4 of its atom's shortest bond, so a change in that bond at the face changes the value by that alone.", "The cut leaves half of one plane on each side, and a face that ends in a whole plane can have very different values.", "The cut breaks 19.5 Pu–Co (3.15 Å), 19.5 Pu–Si (3.01 Å), 9.8 Co–Co (2.71 Å) and 9.8 Co–Si (2.25 Å) bonds per nm², for the two new faces together.", "The slab is bare and stoichiometric. A learned potential (PET-OMat) chose its cut and starting positions, from which r²SCAN relaxed it. A reconstruction may have been missed, and no other thickness was tried.", "The values leave out spin–orbit coupling.", "The remaining notes are on the crystal's structure and ground state.", "A partly filled 5f shell has several states in r²SCAN, and a calculation can end in one that is up to 0.1 eV per atom above the lowest, with another gap and another ranking of the magnetic orders. In our tests, r²SCAN's volumes for metals with moments on plutonium ran from 6% too small to 10% too large.", "The ground state's moments on plutonium are the spins alone, without the orbital moments that spin–orbit coupling brings. The real moments on plutonium, and their order, may be quite different, and in many such metals they vanish.", "DFT can miss strong correlation in the 5f bands of plutonium, so the real states at the Fermi level may be quite different.", "r²SCAN can give a metal moments that are too large, or that the real one lacks, and can choose the wrong order."], "caution": "Some of these results are doubtful; see the notes after them.", "values": {"surface_energy_J_per_m2": 2.07, "work_function_eV": 3.14, "tensile_surface_stress_averaged_over_directions_N_per_m": 0.4, "outer_atoms_move_out_from_slab_middle_A": {"Pu": -0.1}, "moment_within_spheres_of_topmost_atoms_μB": {"Pu": 4.84}, "their_moment_within_spheres_in_the_crystal_μB": {"Pu": 4.7}}, "structure": {"cell": {"a": 3.834, "c": 9.977}, "sites": [["Pu", "2a", 0, 0, 0], ["Co", "4d", 0, 0.5, 0.25], ["Si", "4e", 0, 0, 0.3688]], "relaxed_in": "r²SCAN", "starting_structure": "a calculated one from the Materials Project", "slab": {"atoms": 30, "thickness_A": 10.7, "surface_cell": {"a": 3.83, "b": 10.69, "gamma": 90.0}}}, "ground_state": {"method": "r²SCAN", "program": "dft", "energy_above_hull_meV_per_atom": 0, "magnetic_order": "antiferromagnetic"}, "notes_on_the_results": {"notes": ["The final run lies 0.03 J/m² above the end of the relaxation, so it may be in another state of its spins or orbitals, in which the atoms weren't relaxed.", "The final run leaves forces of up to 0.09 eV/Å, so the moves are rough.", "Another cut of this face gives 2.1 J/m², as the mean of its two sides.", "The remaining notes are on the crystal's structure and ground state.", "Learned potentials relaxed some other structures of this formula and put them higher, and DFT didn't calculate them, so one may still be lower."]}, "run_times": {"this_property": ["The learned potential PET-OMat, first guess at the structure, which DFT may not use (10 atoms): 7 s on 4 vCPUs (Intel Xeon).", "The learned potential PET-OMat, screening and relaxations of candidate slabs, 3 runs (at most 96 atoms): from 42 s (1 face) to 2.3 min (13 faces) on 16 vCPUs (AMD EPYC), summing to 3.8 min.", "r²SCAN relaxation in a fixed cell, 3 runs (spin-polarised, cell with vacuum): from 5.7 min (20 atoms, 100 k-points, 5 steps) to 77 min (50 atoms, 30 k-points, 10 steps) on 16 vCPUs (AMD EPYC), summing to 1.9 h.", "r²SCAN relaxation in a fixed cell (30 atoms, 40 k-points, spin-polarised, cell with vacuum, 6 steps): 56 min on 32 vCPUs (AMD EPYC).", "r²SCAN single point, 4 runs (spin-polarised): from 48 s (10 atoms, 1,575 k-points) to 2.6 min (20 atoms, 225 k-points, cell with vacuum) on 16 vCPUs (AMD EPYC), summing to 8.4 min.", "r²SCAN single point, 3 runs (spin-polarised, cell with vacuum): from 38 min (30 atoms, 90 k-points) to 59 min (50 atoms, 60 k-points) on 32 vCPUs (Intel Xeon), summing to 2.5 h.", "r²SCAN relaxation in a fixed cell, with its SCF unconverged (30 atoms, 40 k-points, spin-polarised, cell with vacuum): 14 min on 16 vCPUs (AMD EPYC).", "r²SCAN single point, with its SCF unconverged, 3 runs (spin-polarised, cell with vacuum): from 27 min (30 atoms, 90 k-points) to 49 min (50 atoms, 60 k-points) on 16 vCPUs (AMD EPYC), summing to 1.7 h.", "Together these used 175 vCPU-hours.", "These runs were for 4 cuts of its faces together."]}}